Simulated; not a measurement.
{"formula": "SrRh2GeP", "space_group": "I4mm", "property": "relaxed structure and formation energy", "method": {"name": "r²SCAN", "program": "dft", "known_error": "On compounds other than oxides and halides in our tests, it missed measured formation enthalpies by 0.06 eV per atom and volumes by 1.6% on average. Its competing phases and elements may have used any of our builds. Put on one zero, their energies agreed within 0.13 meV per atom in nine of ten, but about one magnetic run in fifty ended in another state."}, "notes": ["A learned potential took the relaxation's first steps, and DFT finished it. No distortion of lower symmetry was looked for, except any that an order of spins or orbitals brings, so the crystal may be unstable against one.", "The hull is built from a list of measured and predicted phases of these elements, in the same method. Most of those were relaxed by a learned potential and then loosely by DFT, which in a few left the potential's cell as it was.", "In our tests the cohesive energies of 22 transition metals missed by 0.4 eV per atom on average, and a compound carries its elements' errors in proportion.", "The states at the Fermi level are averaged over about 0.1 eV.", "Our list of phases has no other structure of this formula, so none was compared."], "values": {"formation_energy_eV_per_atom": -0.958, "energy_above_hull_meV_per_atom": 19, "cohesive_energy_eV_per_atom": 4.95, "band_gap_eV": 0.0, "states_at_fermi_level_per_eV_per_atom": 0.39, "unenhanced_sommerfeld_coefficient_mJ_per_K2_per_mol_of_atoms": 0.91, "density_g_per_cm3": 6.89, "volume_Å3_per_atom": 19.15, "magnetic_order": "none", "dimensions_of_bonding": 3, "is_polar": true, "nearest_neighbours_Å": {"Rh–P": 2.32, "Rh–Ge": 2.46, "Sr–P": 3.28}, "neighbours": {"Sr": "4 P at 3.28 Å and 4 Ge at 3.32 Å", "Rh": "2 P at 2.32 Å, 2 Ge at 2.46 Å and 4 Rh at 2.83 Å", "Ge": "4 Rh at 2.46 Å and 4 Sr at 3.32 Å", "P": "4 Rh at 2.32 Å and 4 Sr at 3.28 Å"}, "shortest_distances_of_other_pairs_Å": {"Sr–Rh": 3.46}, "lowest_mixture_of_other_formulas": [{"formula": "SrRh2Ge2", "space_group": "I4/mmm", "share_of_atoms": 0.5, "formation_energy_eV_per_atom": -0.85, "structure_is_from": "the Materials Project"}, {"formula": "SrRh2P2", "space_group": "P3_221", "share_of_atoms": 0.5, "formation_energy_eV_per_atom": -1.105, "structure_is_by_analogy": true}], "energy_above_that_mixture_meV_per_atom": 19}, "structure": {"cell": {"a": 4.009, "c": 11.915}, "sites": [["Sr", "2a", 0, 0, 0], ["Rh", "4b", 0, 0.5, 0.2364], ["Ge", "2a", 0, 0, 0.3555], ["P", "2a", 0, 0, 0.6382]], "relaxed_in": "r²SCAN", "before_relaxation": {"source": "a calculated one from the Open Quantum Materials Database", "space_group": "I4mm", "cell": {"a": 4.057, "c": 11.698}, "sites": [["Sr", "2a", 0, 0, 0], ["Rh", "4b", 0, 0.5, 0.2379], ["Ge", "2a", 0, 0, 0.3607], ["P", "2a", 0, 0, 0.6359]]}}, "notes_on_the_results": {"notes": ["Through its 4 P, Sr shares edges with 4 Sr, and corners with 4 Sr (Sr–P–Sr 120°). That count leaves out Rh and Ge.", "The formation energy is relative to fcc Sr (ferromagnetic in r²SCAN, unlike the real metal; the moments lower that metal by about 8 meV per Sr atom), fcc Rh, diamond Ge and black P (measured enthalpies usually start from red P or else from white P, which lies higher).", "No lower state came from starting with parallel spins."]}, "run_times": {"relaxation_and_ground_state": ["The learned potential PET-MAD, first guess at the structure, which DFT may not use (5 atoms): 11 s on 4 vCPUs (AMD EPYC).", "r²SCAN single point, 5 runs (5 atoms): from 8 s (100 k-points, spin-polarised) to 12 s (400 k-points, spin-polarised, light settings) on 4 vCPUs (AMD EPYC), summing to 50 s.", "r²SCAN relaxation, 2 runs (5 atoms, 6 steps): 18 s (400 k-points) and 24 s (864 k-points) on 4 vCPUs (AMD EPYC).", "r²SCAN single point with band energies (5 atoms, 512 k-points, bands at 187 k-points): 17 s on 4 vCPUs (AMD EPYC).", "Together these used 8.0 vCPU-minutes."]}}